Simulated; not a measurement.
{"material": "CoAl(110) on MoB₂(01−12) (rhombohedral MoB₂ structure)", "family": "metal films on borides", "design": {"metal": "CoAl(110)", "substrate": "MoB2(01-12)"}, "interface": "CoAl(110) on MoB₂(01−12) (rhombohedral MoB₂ structure)", "metal_structure": "caesium chloride", "model": "A clean film on a clean face, at 0 K. It is strained to a common cell with at least six of its atoms to a layer, and never to a smaller one or a multiple of that, even where the two lattices match, so it usually meets the face at many different sites. The work of adhesion is the work to part them, or twice the metal's surface energy if that is less. The contact angle follows from it by the Young–Dupré equation.", "method": "r²SCAN+rVV10 with PAW at 450 eV, in the DFT code. The learned potential PET-MAD searched for the face's reconstruction and the film's placing, and DFT relaxed the lowest that it found, with the ceramic's lower half held and the film's outer layers rigid. There is no dipole correction. Each material's crystal and surface energy, and an insulator's band edges, were calculated once beforehand, and aren't among this design's timed runs.", "check_against_measurements": {"summary": "The work of adhesion was compared with published wetting, mostly read at second hand (Samsonov 1973, Passerone 2006 and 2007, and others). Nearly all is of liquid drops, whose works were divided by 0.78, the median ratio of the liquids' measured tensions to the calculated surface energies. On 18 pairs, changes were 1.21 J/m² off, against 1.36 for predicting none. All 18 were calculated to wet fully, though 13 were measured at over 90°, perhaps on oxidised faces. Each value is then twice the metal's surface energy, whatever the substrate. With one disputed pair, Cu on TiB₂, the method is no better than predicting no change. The height is unchecked. Those pairs are all on TiB₂, ZrB₂ and HfB₂, so the other borides are unchecked, as are films of Sb, Bi and compounds.", "properties": {"work of adhesion": {"bar": "missed, with an error in a change of 1.21 J/m² where at most 0.45 was allowed, and 55% of signs right where 80% were needed", "least_change_taken_as_resolved": "1.3 J/m²"}}}, "warnings": ["The film is perfectly ordered, and none of its elements is let gather at a face. Its contact angle is only formal."], "caution": "Some of these results are doubtful; see the notes after them.", "work_of_adhesion_J_per_m2": 3.44, "work_to_part_J_per_m2": 3.44, "work_to_part_before_sides_relax_J_per_m2": 5.07, "work_to_part_by_PET_MAD_J_per_m2": 2.78, "given_back_as_sides_relax_J_per_m2": {"film": 1.25, "ceramic": 0.38}, "contact_angle_degrees": 73, "metal_surface_energy_J_per_m2": 2.67, "ceramic_surface_energy_mean_of_both_faces_J_per_m2": 3.27, "first_layer_above_highest_ceramic_atom_angstrom": 1.73, "first_layer_to_nearest_ceramic_atom": {"Al–Mo": {"least_angstrom": 2.63, "mean_angstrom": 3.0, "film_atoms": 6, "film_atoms_near_the_least": 3, "near_means_within_angstrom": 0.35}, "Al–B": {"least_angstrom": 2.34, "mean_angstrom": 2.61, "film_atoms": 6, "film_atoms_near_the_least": 5, "near_means_within_angstrom": 0.35}, "Co–Mo": {"least_angstrom": 2.21, "mean_angstrom": 2.59, "film_atoms": 6, "film_atoms_near_the_least": 3, "near_means_within_angstrom": 0.35}, "Co–B": {"least_angstrom": 1.95, "mean_angstrom": 2.44, "film_atoms": 6, "film_atoms_near_the_least": 3, "near_means_within_angstrom": 0.35}}, "in_the_top_angstrom_of_a_cell_of_the_bare_face": "1 Mo and 4 B", "area_angstrom2": 64.7, "film_principal_strains": [0.0035, -0.0434], "angle_as_laid_between_film_shortest_in_plane_bond_and_face_shortest_repeat_degrees": 30.8, "k_mesh": [4, 3, 1], "crystals": ["MoB₂ is indexed in R-3m, with a = 3.010 Å, c = 20.848 Å, as DFT relaxed it. It started from the Materials Project's entry mp-2331, which PET-MAD relaxed first.", "CoAl is indexed in Pm-3m, with a = 2.818 Å, as DFT relaxed it. It started from the Materials Project's entry mp-284, which PET-MAD relaxed first."], "structure_relaxed_by_PET_MAD": {"cell_angstrom": [[3.01, 7.163, 0.0], [-9.029, 0.0, 0.0], [0.0, 0.0, 28.024]], "elements": ["Mo", "Mo", "Mo", "B", "B", "B", "B", "B", "B", "B", "B", "B", "B", "B", "B", "Mo", "Mo", "Mo", "Mo", "Mo", "Mo", "B", "B", "B", "B", "B", "B", "B", "B", "B", "B", "B", "B", "Mo", "Mo", "Mo", "Mo", "Mo", "Mo", "B", "B", "B", "B", "B", "B", "B", "B", "B", "B", "B", "B", "Mo", "Mo", "Mo", "Mo", "Mo", "Mo", "B", "B", "B", "B", "B", "B", "B", "B", "B", "B", "B", "B", "Mo", "Mo", "Mo", "Al", "Al", "Al", "Al", "Al", "Al", "Co", "Co", "Co", "Co", "Co", "Co", "Al", "Al", "Al", "Al", "Al", "Al", "Co", "Co", "Co", "Co", "Co", "Co", "Al", "Al", "Al", "Al", "Al", "Al", "Co", "Co", "Co", "Co", "Co", "Co", "Al", "Al", "Al", "Al", "Al", "Al", "Co", "Co", "Co", "Co", "Co", "Co"], "positions_angstrom": [[-4.514, 6.334, 5.5], [-1.504, 6.334, 5.5], [1.505, 6.334, 5.5], [-6.019, 0.826, 5.688], [-3.009, 0.826, 5.688], [0.0, 0.826, 5.688], [-4.514, 4.21, 6.178], [-1.504, 4.21, 6.178], [1.506, 4.21, 6.178], [-6.018, 4.948, 6.463], [-3.009, 4.948, 6.463], [0.001, 4.948, 6.463], [-4.514, 1.199, 6.361], [-1.505, 1.199, 6.361], [-7.524, 1.199, 6.361], [-6.019, 2.784, 7.095], [-3.009, 2.784, 7.095], [0.0, 2.784, 7.095], [-6.019, 6.914, 7.822], [-3.009, 6.914, 7.822], [0.0, 6.914, 7.822], [-4.514, 1.432, 8.251], [-1.505, 1.432, 8.251], [-7.524, 1.432, 8.251], [-6.019, 4.78, 8.394], [-3.009, 4.78, 8.394], [0.0, 4.78, 8.394], [-4.514, 5.577, 9.05], [-1.505, 5.577, 9.05], [1.505, 5.577, 9.05], [-6.019, 1.691, 9.107], [-3.009, 1.691, 9.107], [0.0, 1.691, 9.107], [-4.514, 3.424, 9.582], [-1.505, 3.424, 9.582], [-7.524, 3.424, 9.582], [-4.513, 0.382, 10.382], [-1.501, 0.39, 10.386], [-7.526, 0.386, 10.392], [-6.021, 2.096, 10.825], [-3.003, 2.108, 10.828], [-0.005, 2.104, 10.826], [-4.514, 5.379, 10.904], [-1.508, 5.377, 10.907], [1.506, 5.383, 10.893], [-6.019, 6.219, 11.59], [-3.01, 6.197, 11.597], [-0.006, 6.204, 11.568], [-4.512, 2.351, 11.667], [-1.497, 2.357, 11.698], [-7.531, 2.346, 11.677], [-6.018, 4.051, 12.1], [-3.018, 4.05, 12.142], [0.009, 4.051, 12.126], [-6.02, 0.992, 12.861], [-3.013, 0.999, 12.862], [0.008, 1.02, 12.887], [-4.526, 2.633, 13.421], [-1.475, 2.664, 13.493], [-7.515, 2.624, 13.438], [-6.004, 6.027, 13.406], [-3.012, 6.034, 13.479], [0.001, 5.988, 13.402], [-4.506, 6.813, 14.139], [-1.443, 6.842, 14.007], [1.399, 6.844, 14.056], [-6.014, 2.821, 14.292], [-3.017, 2.872, 14.282], [0.048, 2.892, 14.35], [-4.573, 4.604, 14.465], [-1.5, 4.667, 14.569], [1.531, 4.619, 14.412], [-1.063, 2.147, 16.406], [0.576, 6.056, 16.467], [-3.416, 3.459, 16.515], [-1.979, 7.156, 16.351], [-6.071, 4.785, 16.644], [-7.548, 1.152, 16.319], [-1.473, 4.756, 16.822], [-3.098, 1.117, 15.515], [-3.95, 5.919, 16.521], [-5.596, 2.473, 16.352], [-6.171, 6.849, 15.36], [-8.217, 3.534, 16.497], [-0.216, 4.127, 18.606], [-1.763, 0.582, 18.504], [-2.798, 5.392, 18.581], [-4.253, 1.759, 18.428], [-5.299, 6.588, 18.431], [-6.789, 2.945, 18.465], [-2.249, 2.96, 18.566], [-0.73, 6.553, 18.527], [-4.766, 4.148, 18.541], [-6.268, 0.599, 18.457], [-7.293, 5.354, 18.587], [-8.807, 1.778, 18.531], [-1.004, 2.373, 20.532], [0.501, 5.955, 20.532], [-3.512, 3.567, 20.532], [-2.007, 7.148, 20.532], [-6.02, 4.761, 20.532], [-7.525, 1.179, 20.532], [-1.506, 4.761, 20.532], [-3.01, 1.179, 20.532], [-4.014, 5.955, 20.532], [-5.518, 2.373, 20.532], [-6.522, 7.148, 20.532], [-8.026, 3.567, 20.532], [-0.252, 4.164, 22.524], [-1.756, 0.582, 22.524], [-2.76, 5.358, 22.524], [-4.264, 1.776, 22.524], [-5.268, 6.552, 22.524], [-6.772, 2.97, 22.524], [-2.258, 2.97, 22.524], [-0.753, 6.552, 22.524], [-4.766, 4.164, 22.524], [-6.271, 0.582, 22.524], [-7.274, 5.358, 22.524], [-8.779, 1.776, 22.524]]}, "structure_relaxed_by_DFT": {"cell_angstrom": [[3.01, 7.163, 0.0], [-9.029, 0.0, 0.0], [0.0, 0.0, 28.024]], "elements": ["Mo", "Mo", "Mo", "B", "B", "B", "B", "B", "B", "B", "B", "B", "B", "B", "B", "Mo", "Mo", "Mo", "Mo", "Mo", "Mo", "B", "B", "B", "B", "B", "B", "B", "B", "B", "B", "B", "B", "Mo", "Mo", "Mo", "Mo", "Mo", "Mo", "B", "B", "B", "B", "B", "B", "B", "B", "B", "B", "B", "B", "Mo", "Mo", "Mo", "Mo", "Mo", "Mo", "B", "B", "B", "B", "B", "B", "B", "B", "B", "B", "B", "B", "Mo", "Mo", "Mo", "Al", "Al", "Al", "Al", "Al", "Al", "Co", "Co", "Co", "Co", "Co", "Co", "Al", "Al", "Al", "Al", "Al", "Al", "Co", "Co", "Co", "Co", "Co", "Co", "Al", "Al", "Al", "Al", "Al", "Al", "Co", "Co", "Co", "Co", "Co", "Co", "Al", "Al", "Al", "Al", "Al", "Al", "Co", "Co", "Co", "Co", "Co", "Co"], "positions_angstrom": [[-4.514, 6.334, 5.5], [-1.504, 6.334, 5.5], [1.505, 6.334, 5.5], [-6.019, 0.826, 5.688], [-3.009, 0.826, 5.688], [0.0, 0.826, 5.688], [-4.514, 4.21, 6.178], [-1.504, 4.21, 6.178], [1.506, 4.21, 6.178], [-6.018, 4.948, 6.463], [-3.009, 4.948, 6.463], [0.001, 4.948, 6.463], [-4.514, 1.199, 6.361], [-1.505, 1.199, 6.361], [-7.524, 1.199, 6.361], [-6.019, 2.784, 7.095], [-3.009, 2.784, 7.095], [0.0, 2.784, 7.095], [-6.019, 6.914, 7.822], [-3.009, 6.914, 7.822], [0.0, 6.914, 7.822], [-4.514, 1.432, 8.251], [-1.505, 1.432, 8.251], [-7.524, 1.432, 8.251], [-6.019, 4.78, 8.394], [-3.009, 4.78, 8.394], [0.0, 4.78, 8.394], [-4.514, 5.577, 9.05], [-1.505, 5.577, 9.05], [1.505, 5.577, 9.05], [-6.019, 1.691, 9.107], [-3.009, 1.691, 9.107], [0.0, 1.691, 9.107], [-4.514, 3.424, 9.582], [-1.505, 3.424, 9.582], [-7.524, 3.424, 9.582], [-4.512, 0.378, 10.391], [-1.502, 0.384, 10.395], [-7.526, 0.383, 10.401], [-6.02, 2.094, 10.812], [-3.003, 2.114, 10.814], [-0.001, 2.111, 10.809], [-4.512, 5.389, 10.896], [-1.508, 5.384, 10.895], [1.507, 5.391, 10.885], [-6.022, 6.198, 11.579], [-3.006, 6.19, 11.592], [-0.004, 6.188, 11.557], [-4.512, 2.357, 11.662], [-1.499, 2.354, 11.685], [-7.528, 2.347, 11.676], [-6.014, 4.045, 12.095], [-3.009, 4.052, 12.139], [0.006, 4.048, 12.126], [-6.012, 1.025, 12.85], [-3.017, 1.016, 12.861], [0.002, 1.042, 12.885], [-4.523, 2.662, 13.414], [-1.482, 2.683, 13.471], [-7.523, 2.637, 13.442], [-6.018, 6.014, 13.38], [-3.006, 6.052, 13.477], [-0.002, 5.992, 13.392], [-4.503, 6.817, 14.112], [-1.445, 6.853, 14.026], [1.398, 6.842, 14.039], [-6.02, 2.833, 14.291], [-3.011, 2.875, 14.286], [0.035, 2.91, 14.333], [-4.554, 4.624, 14.463], [-1.503, 4.664, 14.579], [1.526, 4.626, 14.424], [-1.073, 2.108, 16.396], [0.59, 6.089, 16.471], [-3.423, 3.436, 16.519], [-1.986, 7.142, 16.386], [-6.08, 4.794, 16.649], [-7.572, 1.119, 16.363], [-1.47, 4.746, 16.792], [-3.157, 1.123, 15.501], [-3.94, 5.865, 16.515], [-5.623, 2.474, 16.312], [-6.139, 6.83, 15.299], [-8.23, 3.56, 16.503], [-0.233, 4.111, 18.608], [-1.765, 0.561, 18.531], [-2.8, 5.367, 18.579], [-4.26, 1.741, 18.424], [-5.303, 6.563, 18.439], [-6.802, 2.934, 18.461], [-2.25, 2.936, 18.557], [-0.744, 6.534, 18.523], [-4.775, 4.122, 18.535], [-6.28, 0.584, 18.452], [-7.312, 5.335, 18.584], [-8.813, 1.756, 18.521], [-1.013, 2.354, 20.536], [0.492, 5.936, 20.536], [-3.521, 3.548, 20.536], [-2.016, 7.13, 20.536], [-6.029, 4.742, 20.536], [-7.534, 1.161, 20.536], [-1.515, 4.742, 20.536], [-3.02, 1.161, 20.536], [-4.023, 5.936, 20.536], [-5.528, 2.354, 20.536], [-6.531, 7.13, 20.536], [-8.036, 3.548, 20.536], [-0.261, 4.145, 22.529], [-1.766, 0.564, 22.529], [-2.769, 5.339, 22.529], [-4.274, 1.758, 22.529], [-5.277, 6.533, 22.529], [-6.782, 2.952, 22.529], [-2.267, 2.952, 22.529], [-0.762, 6.533, 22.529], [-4.775, 4.145, 22.529], [-6.28, 0.564, 22.529], [-7.283, 5.339, 22.529], [-8.788, 1.758, 22.529]]}, "notes_on_the_results": {"warnings": ["The first layer has been pulled out of shape. For 2 of its 6 Co, the nearest atom of the film's other layers is 3.18 to 3.26 Å away, against 2.43 Å as it was laid. Parting the film just behind that layer wasn't calculated."]}, "run_times": ["search of a film's placings with PET-MAD (120 atoms): 82 s on 16 vCPUs (AMD EPYC).", "r²SCAN+rVV10 relaxation of a slab, 5 runs (48 to 120 atoms): 31 to 573 s each on 16 vCPUs (AMD EPYC)."]}